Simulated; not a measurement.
{"formula": "Pd9PtCu2", "space_group": "P4/mmm", "property": "magnetic ground state among collinear orders", "method": {"name": "r²SCAN", "program": "dft", "known_error": "On metals with no moment on V to Ni or in an f shell in our tests, it told rightly whether a magnet has a net moment or is an antiferromagnet in 4 of 7, gave moments to 7 of 18 that have no magnetic order, and made weak magnets' moments several times too large. Its competing phases and elements may have used any of our builds. Put on one zero, their energies agreed within 0.13 meV per atom in nine of ten, but about one magnetic run in fifty ended in another state."}, "notes": ["The moments are spins alone, and a site's is that within a sphere whose radius is about 0.4 of its atom's shortest bond.", "A label such as Pd1 counts that element's sites, in the structure's order.", "The values with spin–orbit coupling rest on a further run, with no atom moved and the spins started along c. All the others leave it out."], "caution": "Some of these results are doubtful; see the notes after them.", "structure": {"cell": {"a": 3.865, "c": 11.599}, "sites": [["Pd", "1a", 0, 0, 0], ["Pd", "2e", 0, 0.5, 0.5], ["Pd", "2g", 0, 0, 0.3367], ["Pd", "4i", 0, 0.5, 0.1725], ["Pt", "1c", 0.5, 0.5, 0], ["Cu", "2h", 0.5, 0.5, 0.3363]], "relaxed_in": "r²SCAN", "starting_structure": "a calculated one from the Alexandria database"}, "values": {"magnetic_order": "ferromagnetic", "kind_of_order_is_decided_in_this_method": false, "net_moment_μB_per_formula_unit": 1.84, "magnetisation_T": 0.12, "site_moments_μB": {"Pd1": 0.11, "Pd2": 0.17, "Pd3": 0.16, "Pd4": 0.21, "Pt": 0.27}, "spin_polarisation_at_fermi_level_percent": -22, "with_spin_orbit": {"sizes_of_spin_moments_μB": {"Pd": 0.21, "Pt": 0.25}, "net_spin_moment_μB_per_formula_unit": 2.08}, "without_it_on_the_same_k_points": {"sizes_of_spin_moments_μB": {"Pd": 0.28, "Pt": 0.4}, "net_spin_moment_μB_per_formula_unit": 2.89}, "list_of_orders": [{"order": "parallel spins (0.4 μB on Pt)", "energy_meV_per_magnetic_atom": 0}, {"order": "no moments", "energy_meV_per_magnetic_atom": 3.7}]}, "ground_state": {"method": "r²SCAN", "program": "dft", "energy_above_hull_meV_per_atom": 13}, "notes_on_the_results": {"notes": ["By their coarse meshes of k-points, the list's energies can be several meV off.", "The polarisation is averaged over about 0.1 eV, and is negative since it favours the minority spin.", "The magnetic order is undecided, since the lowest states are too close to rank with confidence. One of them has no moments, and the values are for another. DFT often gives a metal weak moments that the real one lacks, so this one's may not be real.", "This is the lowest state found from ten collinear starts. The list's distances and energies, per magnetic atom, are from rougher runs with fewer k-points, on the structure relaxed from parallel spins. With the two compared states relaxed and with the full k-points, the best other state lies 1.8 meV per magnetic atom higher. The atoms that count as magnetic here are 8/9 of the Pd and all of the Pt.", "Its states at the Fermi level have no value with spin–orbit coupling, since the ground state and the further runs with it and without it don't all have the same net moment, which may or may not be the coupling's doing."]}}